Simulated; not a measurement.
{"material": "amorphous Er₀.₅Mg₀.₅O₀.₉₁N₀.₂₃ on monolayer WSe₂", "family": "amorphous insulators on monolayer channels", "design": {"channel": "WSe2", "host": "Er", "guest": "Mg", "share": 0.5, "nitrogen": 0.2}, "what": "one periodic stack of amorphous Er₀.₅Mg₀.₅O₀.₉₁N₀.₂₃ and monolayer WSe₂, with two interfaces", "formula": "Er31Mg31W12H8N15O59Se24", "method": "A stack is periodic, with one perfect trigonal prismatic sheet of 12 formula units between the two faces of a film of the insulator. The film was melted and quenched alone by the learned potential PET-MAD, with every mass set to 25 u, and four hydrogens on each face, which extra anions balance (two H₂O in an oxide). Restraints kept it within 21 Å, the anions apart, and each hydrogen on an anion near its face. That potential, with D3's dispersion, laid the sheet on the film and set the stack's height. Then r²SCAN+rVV10 relaxed its atoms for up to about eight steps at Γ, and r²SCAN at one other k-point lined up the sheet and the film's middle by the potentials at their atoms. The insulator's edges are medians over 6 cells of the glass alone, which PET-MAD quenched and r²SCAN relaxed. They are from PBE0 with 1/ε∞ of exact exchange, in one snapshot of PET-MAD's zero-point and 300 K vibrations. The sheet is cut from the 2H crystal, as r²SCAN+rVV10 relaxes that. Its edges are the free sheet's in HSE06, each moved as spin–orbit coupling moves r²SCAN's. The code is our DFT code, but for the crystal, the spin–orbit shifts and the glass's ε∞, which are VASP's.", "check_against_measurements": {"summary": "This method failed its check, against 20 barriers for holes by photoemission on MoS₂ and WS₂ of one or more layers. A change of insulator was 1.31 eV off (root mean square), where 0.5 was allowed and predicting no change gives 1.28. The values were 1.0 eV off, and the worst, one each of TiO₂ and ZnO, 2.5 eV. Three changes of channel on silica were 0.95 eV off, against 0.57. Six conduction edges by internal photoemission were from 0.4 eV too low to 1.4 eV too high. These figures are from before hydrogen was tethered to the anions in the melt. The channel's gap, which the barrier for electrons subtracts, is unchecked, as are the density, the permittivity and the bonds.", "properties": {}}, "known_limit": "Where our DFT code holds a lanthanide's 4f shell in the core, it uses pslibrary's PAW files with an added f projector. That projector was set by agreement with VASP, so a repeat in VASP isn't wholly independent.", "caveats": ["The barriers rest on the dipoles of the film's faces, which the potential and the assumed amount of hydrogen set, and the standard errors leave that out. The potential feels no long-range field, and nothing keeps a film unpolarised. So a stack's barriers are for the film's middle, between faces whose own can differ by 2 eV. An insulator that is grown on a sheet may meet it quite differently, and its screening of the sheet's gap isn't included.", "A stack has a gap if r²SCAN gives it over 0.3 eV at its one k-point. The others are averaged in, and the mean is unsound if they are the majority.", "The learned potential treated Er as Y. DFT has Er with its 4f shell in the core, so the edges leave out any 4f levels.", "By our own rule, a cell is partly crystallised if its cations' strongest Bragg peak is over half a perfect crystal's. Glassy ones have 0.15 to 0.4 of it, and some lie between.", "The hybrid's gaps of these glasses can miss those of real films by about 2 eV either way. Silica's is 9.9 eV against a measured 8.9 (Afanas'ev and Stesmans, 2000).", "The quick quench leaves defects in some films, such as molecules of water, or silicon with under four anions."], "this_stack": {"electron_barrier_ev": 2.187, "hole_barrier_ev": -0.084, "r2scan_gap_at_one_k_point_ev": 0.722}, "mean_of_all_stacks": {"electron_barrier_ev": 2.204, "hole_barrier_ev": -0.1, "percent_with_a_gap": 87.5}, "partly_crystallised": false, "strongest_bragg_peak_of_the_cations": 0.205, "closest_pair_across_without_hydrogen": {"atoms": "Se–O", "angstrom": 3.1}, "hydrogens_on_no_anion": 0, "oxygens_with_two_or_more_hydrogens": 0, "quench_ps": 15.0, "structure_from_learned_potential": {"lattice_angstrom": [[11.424, 0.0, 0.0], [-5.712, 9.894, 0.0], [0.0, 0.0, 24.989]], "sites_fractional": [["W", 0.1716, 0.6406, 0.0611], ["Se", 0.8392, 0.3084, 0.9955], ["Se", 0.8399, 0.3096, 0.1297], ["W", 0.3383, 0.9769, 0.0626], ["Se", 0.0049, 0.6412, 0.9949], ["Se", 0.0067, 0.6403, 0.1274], ["W", 0.1726, 0.1422, 0.0627], ["Se", 0.8401, 0.8093, 0.9956], ["Se", 0.8397, 0.8084, 0.1275], ["W", 0.3394, 0.4767, 0.0619], ["Se", 0.007, 0.143, 0.9958], ["Se", 0.0069, 0.1435, 0.1292], ["W", 0.5075, 0.8094, 0.0617], ["Se", 0.1722, 0.4744, 0.9948], ["Se", 0.172, 0.4762, 0.1284], ["W", 0.5064, 0.3098, 0.0628], ["Se", 0.1725, 0.9761, 0.9957], ["Se", 0.1722, 0.9758, 0.1294], ["W", 0.6714, 0.6424, 0.0619], ["Se", 0.3397, 0.3093, 0.9961], ["Se", 0.3396, 0.3097, 0.1286], ["W", 0.8404, 0.977, 0.0623], ["Se", 0.5054, 0.6423, 0.9949], ["Se", 0.5055, 0.6429, 0.1285], ["W", 0.6753, 0.1432, 0.0631], ["Se", 0.3395, 0.8101, 0.9963], ["Se", 0.3383, 0.8086, 0.1268], ["W", 0.8393, 0.4743, 0.0624], ["Se", 0.5089, 0.1429, 0.9975], ["Se", 0.5063, 0.1428, 0.129], ["W", 0.0075, 0.8089, 0.0622], ["Se", 0.6726, 0.4756, 0.9964], ["Se", 0.6726, 0.4772, 0.1288], ["W", 0.0056, 0.3093, 0.0624], ["Se", 0.674, 0.9769, 0.9953], ["Se", 0.6739, 0.9754, 0.1288], ["Er", 0.9311, 0.0109, 0.3483], ["O", 0.4844, 0.8756, 0.7413], ["Er", 0.1058, 0.8926, 0.2985], ["O", 0.4755, 0.6535, 0.6642], ["O", 0.7948, 0.8186, 0.6626], ["Er", 0.6273, 0.9314, 0.8216], ["Er", 0.6577, 0.4246, 0.5736], ["O", 0.0281, 0.2809, 0.7602], ["Mg", 0.8474, 0.0223, 0.4879], ["Mg", 0.2455, 0.7919, 0.5041], ["Er", 0.0674, 0.5599, 0.6135], ["O", 0.1086, 0.0127, 0.3857], ["Mg", 0.4009, 0.497, 0.3756], ["O", 0.4112, 0.9253, 0.5346], ["O", 0.377, 0.6465, 0.3491], ["Mg", 0.4708, 0.0935, 0.272], ["N", 0.5762, 0.4007, 0.4906], ["N", 0.1564, 0.1207, 0.8201], ["Mg", 0.3107, 0.1813, 0.609], ["Mg", 0.3009, 0.7897, 0.792], ["Er", 0.2767, 0.1375, 0.741], ["Mg", 0.3967, 0.6331, 0.8391], ["N", 0.6005, 0.6654, 0.2685], ["Mg", 0.1004, 0.2635, 0.5507], ["Mg", 0.8112, 0.4092, 0.6832], ["Er", 0.6514, 0.4646, 0.4091], ["Mg", 0.5471, 0.2194, 0.6577], ["O", 0.683, 0.1885, 0.6924], ["O", 0.4957, 0.9508, 0.237], ["O", 0.5873, 0.7445, 0.8585], ["O", 0.3037, 0.7237, 0.4408], ["Mg", 0.3843, 0.5395, 0.6], ["N", 0.9616, 0.6289, 0.6897], ["Mg", 0.8469, 0.6034, 0.7567], ["Er", 0.6492, 0.6625, 0.4978], ["Mg", 0.0871, 0.2922, 0.4204], ["Er", 0.1051, 0.2891, 0.6688], ["N", 0.8815, 0.7933, 0.3335], ["O", 0.9108, 0.1216, 0.4203], ["O", 0.2051, 0.3472, 0.3553], ["Er", 0.7273, 0.1473, 0.3972], ["Mg", 0.413, 0.9537, 0.613], ["O", 0.5217, 0.9998, 0.4201], ["O", 0.2621, 0.7545, 0.6478], ["N", 0.0876, 0.6129, 0.5271], ["O", 0.4437, 0.6442, 0.5336], ["O", 0.9585, 0.9421, 0.5127], ["Mg", 0.5306, 0.8476, 0.5439], ["Mg", 0.9926, 0.0973, 0.7802], ["O", 0.7688, 0.6488, 0.5691], ["Mg", 0.8311, 0.1684, 0.7267], ["O", 0.0302, 0.8434, 0.6089], ["O", 0.8769, 0.1107, 0.6572], ["O", 0.9823, 0.3923, 0.6761], ["Er", 0.2299, 0.5358, 0.4962], ["O", 0.9057, 0.1396, 0.5498], ["O", 0.7862, 0.37, 0.3836], ["Er", 0.67, 0.6233, 0.8364], ["O", 0.89, 0.1773, 0.3051], ["N", 0.8483, 0.6194, 0.4558], ["Er", 0.5055, 0.1447, 0.4962], ["O", 0.4387, 0.399, 0.5968], ["Er", 0.6534, 0.8854, 0.6821], ["O", 0.0672, 0.4518, 0.429], ["N", 0.4069, 0.8585, 0.8578], ["O", 0.6251, 0.1182, 0.8135], ["O", 0.3193, 0.0008, 0.3203], ["O", 0.6875, 0.917, 0.3533], ["N", 0.2094, 0.319, 0.4833], ["Mg", 0.3527, 0.6967, 0.7025], ["N", 0.6361, 0.4216, 0.8613], ["Er", 0.5109, 0.4892, 0.6944], ["O", 0.1071, 0.1068, 0.2877], ["O", 0.7326, 0.2239, 0.4809], ["Mg", 0.5166, 0.0677, 0.7408], ["Er", 0.8123, 0.3617, 0.2986], ["Mg", 0.0909, 0.6256, 0.2369], ["O", 0.1531, 0.8728, 0.4688], ["Mg", 0.3873, 0.3421, 0.5149], ["O", 0.6623, 0.8692, 0.4888], ["Er", 0.7666, 0.1799, 0.5955], ["Er", 0.5257, 0.435, 0.2603], ["Er", 0.1005, 0.2978, 0.2795], ["O", 0.0389, 0.4704, 0.2859], ["O", 0.2279, 0.9002, 0.7705], ["O", 0.3692, 0.145, 0.8892], ["Er", 0.1671, 0.0745, 0.4717], ["O", 0.8253, 0.4227, 0.7675], ["Er", 0.9405, 0.9825, 0.6045], ["N", 0.2556, 0.5945, 0.7749], ["Er", 0.0355, 0.4827, 0.7545], ["O", 0.6786, 0.6179, 0.7491], ["O", 0.2788, 0.7015, 0.2558], ["Mg", 0.2453, 0.3925, 0.7807], ["O", 0.7382, 0.4868, 0.2644], ["O", 0.4041, 0.4655, 0.8289], ["Er", 0.8125, 0.7141, 0.2496], ["N", 0.3568, 0.0668, 0.6665], ["Mg", 0.4299, 0.3116, 0.8472], ["N", 0.2963, 0.3324, 0.7117], ["O", 0.5767, 0.1968, 0.5826], ["Mg", 0.6772, 0.7291, 0.3444], ["O", 0.4815, 0.3957, 0.3464], ["O", 0.6468, 0.1516, 0.3057], ["N", 0.7887, 0.9801, 0.7607], ["Mg", 0.0796, 0.9113, 0.8051], ["Mg", 0.848, 0.84, 0.7409], ["Er", 0.8956, 0.4479, 0.4751], ["O", 0.3118, 0.4476, 0.2436], ["O", 0.3667, 0.1373, 0.424], ["Er", 0.1456, 0.8501, 0.6832], ["Mg", 0.9701, 0.7563, 0.3997], ["Er", 0.3044, 0.1895, 0.3416], ["O", 0.1328, 0.1654, 0.6089], ["O", 0.8509, 0.9433, 0.2447], ["O", 0.0246, 0.7491, 0.237], ["O", 0.6462, 0.4166, 0.6652], ["Er", 0.307, 0.9285, 0.4006], ["O", 0.8468, 0.4095, 0.5863], ["Mg", 0.4388, 0.0539, 0.8468], ["Er", 0.5186, 0.7992, 0.4154], ["Er", 0.9758, 0.7533, 0.5246], ["O", 0.1802, 0.4415, 0.5931], ["Er", 0.6952, 0.9958, 0.2732], ["O", 0.12, 0.7515, 0.3595], ["O", 0.465, 0.1998, 0.7836], ["O", 0.323, 0.1483, 0.5332], ["O", 0.5969, 0.9541, 0.6103], ["N", 0.5797, 0.6313, 0.414], ["Mg", 0.6646, 0.3057, 0.8077], ["Mg", 0.4145, 0.6439, 0.2716], ["O", 0.0498, 0.9748, 0.7286], ["Mg", 0.8544, 0.6926, 0.6408], ["Er", 0.1682, 0.5921, 0.3614], ["O", 0.8962, 0.7565, 0.807], ["O", 0.412, 0.2214, 0.2608], ["H", 0.3359, 0.7993, 0.2552], ["H", 0.3069, 0.4522, 0.205], ["H", 0.4626, 0.912, 0.2022], ["H", 0.9445, 0.0117, 0.2392], ["H", 0.3766, 0.8319, 0.8964], ["H", 0.6649, 0.4053, 0.8978], ["H", 0.3692, 0.1427, 0.9274], ["H", 0.1734, 0.1401, 0.8599]]}, "structure_after_r2scan": {"lattice_angstrom": [[11.424, 0.0, 0.0], [-5.712, 9.894, 0.0], [0.0, 0.0, 24.989]], "sites_fractional": [["W", 0.1777, 0.6349, 0.0619], ["Se", 0.8455, 0.3031, 0.9955], ["Se", 0.8462, 0.303, 0.1295], ["W", 0.3452, 0.9704, 0.0622], ["Se", 0.0119, 0.6357, 0.995], ["Se", 0.0127, 0.6353, 0.1292], ["W", 0.1791, 0.1357, 0.0621], ["Se", 0.8462, 0.8023, 0.9955], ["Se", 0.8459, 0.8016, 0.1287], ["W", 0.3462, 0.47, 0.062], ["Se", 0.0127, 0.1359, 0.9951], ["Se", 0.0133, 0.1367, 0.1293], ["W", 0.5133, 0.8026, 0.0621], ["Se", 0.1789, 0.4691, 0.9951], ["Se", 0.1782, 0.469, 0.1289], ["W", 0.5129, 0.3039, 0.062], ["Se", 0.1792, 0.9694, 0.9949], ["Se", 0.1791, 0.9696, 0.1297], ["W", 0.6777, 0.6354, 0.0621], ["Se", 0.3458, 0.3033, 0.9951], ["Se", 0.346, 0.3026, 0.129], ["W", 0.8467, 0.9698, 0.0623], ["Se", 0.5123, 0.6362, 0.9947], ["Se", 0.5123, 0.6364, 0.1294], ["W", 0.6801, 0.1361, 0.0626], ["Se", 0.3454, 0.8029, 0.9961], ["Se", 0.3446, 0.8022, 0.1279], ["W", 0.8457, 0.4698, 0.0624], ["Se", 0.5139, 0.136, 0.9961], ["Se", 0.5129, 0.1376, 0.1289], ["W", 0.0138, 0.8024, 0.0624], ["Se", 0.6794, 0.47, 0.9952], ["Se", 0.6783, 0.47, 0.1296], ["W", 0.0123, 0.3023, 0.0621], ["Se", 0.68, 0.9696, 0.9953], ["Se", 0.6807, 0.9693, 0.1291], ["Er", 0.9302, 0.0209, 0.3499], ["O", 0.4882, 0.8694, 0.7381], ["Er", 0.1045, 0.9152, 0.2991], ["O", 0.48, 0.6462, 0.6699], ["O", 0.7966, 0.8231, 0.6604], ["Er", 0.6134, 0.9332, 0.8124], ["Er", 0.644, 0.4179, 0.5738], ["O", 0.0228, 0.2873, 0.7564], ["Mg", 0.8399, 0.0205, 0.4888], ["Mg", 0.2388, 0.7923, 0.5038], ["Er", 0.0622, 0.5565, 0.6128], ["O", 0.1079, 0.0223, 0.3843], ["Mg", 0.3994, 0.4973, 0.3811], ["O", 0.4072, 0.9275, 0.5329], ["O", 0.3728, 0.6462, 0.3524], ["Mg", 0.4734, 0.1008, 0.2753], ["N", 0.573, 0.3836, 0.4899], ["N", 0.1546, 0.1299, 0.815], ["Mg", 0.3087, 0.1804, 0.6057], ["Mg", 0.2698, 0.7708, 0.8006], ["Er", 0.2658, 0.1453, 0.7338], ["Mg", 0.4026, 0.6384, 0.8314], ["N", 0.601, 0.6649, 0.2718], ["Mg", 0.0973, 0.257, 0.5499], ["Mg", 0.8056, 0.4111, 0.6787], ["Er", 0.6542, 0.4684, 0.4134], ["Mg", 0.5404, 0.2309, 0.6682], ["O", 0.6874, 0.1989, 0.6864], ["O", 0.5073, 0.9669, 0.2367], ["O", 0.5914, 0.7553, 0.8517], ["O", 0.3008, 0.7169, 0.444], ["Mg", 0.3834, 0.5269, 0.6057], ["N", 0.9589, 0.6254, 0.6882], ["Mg", 0.8504, 0.6027, 0.7583], ["Er", 0.6354, 0.6644, 0.5014], ["Mg", 0.0812, 0.2902, 0.4251], ["Er", 0.0919, 0.2826, 0.6638], ["N", 0.8848, 0.8039, 0.3349], ["O", 0.9044, 0.1209, 0.4211], ["O", 0.2017, 0.3518, 0.3609], ["Er", 0.722, 0.1459, 0.4018], ["Mg", 0.4341, 0.9904, 0.6081], ["O", 0.5143, 0.9967, 0.4193], ["O", 0.2423, 0.7307, 0.6525], ["N", 0.0813, 0.6148, 0.5286], ["O", 0.4397, 0.6399, 0.5384], ["O", 0.9532, 0.9386, 0.5113], ["Mg", 0.5203, 0.8441, 0.5451], ["Mg", 0.9812, 0.1148, 0.7894], ["O", 0.7615, 0.6417, 0.5656], ["Mg", 0.8277, 0.1719, 0.7213], ["O", 0.0215, 0.8368, 0.6055], ["O", 0.8682, 0.102, 0.655], ["O", 0.9706, 0.3829, 0.6697], ["Er", 0.2249, 0.5326, 0.503], ["O", 0.9017, 0.1382, 0.5508], ["O", 0.7783, 0.3619, 0.3888], ["Er", 0.6942, 0.6505, 0.8352], ["O", 0.8906, 0.1827, 0.3057], ["N", 0.8512, 0.6128, 0.4534], ["Er", 0.5014, 0.1449, 0.4947], ["O", 0.4312, 0.3862, 0.5905], ["Er", 0.6519, 0.8828, 0.6794], ["O", 0.0591, 0.4464, 0.4379], ["N", 0.3957, 0.8371, 0.8606], ["O", 0.5767, 0.1031, 0.8082], ["O", 0.3149, 0.007, 0.3207], ["O", 0.6858, 0.9207, 0.3551], ["N", 0.2103, 0.3199, 0.4842], ["Mg", 0.3508, 0.6919, 0.704], ["N", 0.6455, 0.4382, 0.8523], ["Er", 0.5094, 0.485, 0.7102], ["O", 0.106, 0.119, 0.2896], ["O", 0.7243, 0.2112, 0.4846], ["Mg", 0.4555, 0.0291, 0.7394], ["Er", 0.8146, 0.3636, 0.3063], ["Mg", 0.1005, 0.6585, 0.2692], ["O", 0.1429, 0.8643, 0.4624], ["Mg", 0.3832, 0.3327, 0.5121], ["O", 0.6529, 0.8659, 0.4899], ["Er", 0.76, 0.1802, 0.5959], ["Er", 0.5339, 0.4398, 0.2691], ["Er", 0.1043, 0.313, 0.2867], ["O", 0.0417, 0.4768, 0.2997], ["O", 0.2739, 0.9399, 0.7845], ["O", 0.3822, 0.1661, 0.8816], ["Er", 0.1607, 0.066, 0.4703], ["O", 0.8269, 0.4181, 0.7652], ["Er", 0.9342, 0.9795, 0.6014], ["N", 0.2438, 0.5924, 0.7747], ["Er", 0.0312, 0.4863, 0.7449], ["O", 0.6958, 0.6376, 0.7502], ["O", 0.2851, 0.7043, 0.2506], ["Mg", 0.2352, 0.3969, 0.7747], ["O", 0.7453, 0.4938, 0.2718], ["O", 0.4154, 0.478, 0.8114], ["Er", 0.8145, 0.7191, 0.2545], ["N", 0.3498, 0.0605, 0.6679], ["Mg", 0.4424, 0.3281, 0.8333], ["N", 0.2817, 0.3345, 0.7047], ["O", 0.5625, 0.1918, 0.5865], ["Mg", 0.6798, 0.7342, 0.3482], ["O", 0.4805, 0.3961, 0.3512], ["O", 0.6488, 0.1566, 0.3097], ["N", 0.7922, 0.9869, 0.7612], ["Mg", 0.0916, 0.9227, 0.8019], ["Mg", 0.8569, 0.848, 0.7382], ["Er", 0.8856, 0.4414, 0.4811], ["O", 0.3137, 0.4438, 0.2502], ["O", 0.3587, 0.131, 0.4234], ["Er", 0.1378, 0.8453, 0.6729], ["Mg", 0.9719, 0.75, 0.3978], ["Er", 0.3046, 0.1946, 0.344], ["O", 0.126, 0.156, 0.6083], ["O", 0.8461, 0.9475, 0.2457], ["O", 0.0277, 0.7653, 0.2396], ["O", 0.6446, 0.433, 0.6647], ["Er", 0.3062, 0.9306, 0.3986], ["O", 0.8369, 0.4071, 0.5822], ["Mg", 0.4046, 0.0222, 0.8497], ["Er", 0.5151, 0.8001, 0.4165], ["Er", 0.9654, 0.746, 0.5217], ["O", 0.1742, 0.4374, 0.5921], ["Er", 0.6981, 0.0059, 0.2774], ["O", 0.1227, 0.7462, 0.3507], ["O", 0.4762, 0.258, 0.7608], ["O", 0.3141, 0.1361, 0.5308], ["O", 0.5954, 0.9544, 0.6097], ["N", 0.5791, 0.6336, 0.4175], ["Mg", 0.6529, 0.2999, 0.7979], ["Mg", 0.4124, 0.6427, 0.2753], ["O", 0.06, 0.9537, 0.7246], ["Mg", 0.8393, 0.6832, 0.6395], ["Er", 0.1681, 0.5874, 0.3745], ["O", 0.9123, 0.7625, 0.8095], ["O", 0.4144, 0.2288, 0.2632], ["H", 0.3435, 0.8014, 0.2474], ["H", 0.3153, 0.4387, 0.2117], ["H", 0.4773, 0.9303, 0.2013], ["H", 0.939, 0.0196, 0.2411], ["H", 0.4031, 0.8096, 0.8982], ["H", 0.6856, 0.4244, 0.8865], ["H", 0.44, 0.203, 0.9124], ["H", 0.1856, 0.1491, 0.8539]]}, "definitions": "The barrier for holes is the channel's valence edge less the insulator's, and that for electrons is the insulator's conduction edge less the channel's. By our own rule, the glass's valence edge passes over one filled level for every 20 anions, which in oxides usually puts it 0.2 to 0.7 eV under the highest, and with nitrogen can put it further. Its conduction edge passes over up to as many empty levels that are spread over fewer than ten atoms.", "run_times": ["r²SCAN and HSE06 on the channel in our DFT code, 2 runs (3 to 12 atoms): 24 to 45 s each on 16 vCPUs (AMD EPYC, Intel Xeon).", "melt, quench and vibrations of the glass with PET-MAD, 6 runs (111 atoms): 1,550 to 1,617 s each on 4 vCPUs (AMD EPYC).", "r²SCAN relaxation of the glass in our DFT code, 6 runs (111 atoms): 179 to 303 s each on 16 vCPUs (AMD EPYC, Intel Xeon).", "levels of the glass in our DFT code, once with HSE06 and twice with dielectric-dependent PBE0, 6 runs (111 atoms): 250 to 359 s each on 16 vCPUs (AMD EPYC).", "melt and quench of the film with PET-MAD, 16 runs (144 atoms): 1,059 to 2,500 s each on 4 vCPUs (AMD EPYC, Intel Xeon).", "relaxation of the sheet on the film with PET-MAD and D3, 16 runs (180 atoms): 201 to 595 s each on 4 vCPUs (AMD EPYC, Intel Xeon).", "r²SCAN+rVV10 relaxation of the stack in our DFT code, 16 runs (180 atoms): 109 to 325 s each on 16 vCPUs (AMD EPYC, Intel Xeon)."]}